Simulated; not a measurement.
{"formula": "Co5B16", "space_group": "Pmma", "property": "phonon spectrum", "method": {"name": "harmonic phonons by finite displacements in r²SCAN", "program": "The DFT code for the forces and phonopy 4.13 for the interpolation, with our own scripts for the force constants and sums", "known_error": "In our tests on crystals that r²SCAN makes metals without moments, the entropy at 298 K was typically 2% from the measured one and at worst 13% too low (13 crystals), the highest optical frequency at Γ, without any longitudinal shift, typically 4% and at worst 14% (14), and the zone's boundary wasn't tested."}, "notes": ["The force constants are from frozen waves at 10 distinct wavevectors, on a superlattice that is at least 11 Å across. The softest waves were calculated again with more k-points.", "The electrons are smeared by 0.15 eV, which weakens any anomaly that comes from the Fermi surface.", "The sums over the modes are given whether or not the crystal survives to each temperature, and leave out anharmonicity, thermal expansion and the electrons' part.", "The k-points can move a metal's low modes far: in our tests a denser mesh raised one by half in one metal, and made a large imaginary one real in another.", "An instability that the Fermi surface causes between the calculated wavevectors could be missed, as could a weak one to a uniform strain.", "The Debye temperature is that of a Debye spectrum with the same mean frequency, and can lie far from the usual one, which rests on the sound waves.", "The dispersion's lines are in the reciprocal axes of the conventional cell, and run from Γ up to the wave that doubles the primitive cell. A point with * is interpolated, which is least sure for the lowest branches, and can make a real mode imaginary. Only the lowest and the highest modes are listed, and … stands for the rest.", "Wavevectors q are in the reciprocal axes of the conventional cell.", "The remaining notes are on the crystal's structure and ground state.", "r²SCAN puts the magnetic metals Cr, Fe and Co too low in energy beside many of their compounds, so one that has been made can seem unstable, most of all where that element is among its competing phases."], "values": {"has_imaginary_modes": false, "highest_frequency_cm-1": 1090, "optical_frequencies_at_gamma_cm-1": [79, 101, 106, 106, 141, 159, 162, 166, 174, 176, 180, 182, 194, 196, 206, 209, 219, 231, 232, 241, 272, 280, 293, 300, 310, 315, 319, 322, 329, 332, 349, 351, 354, 360, 361, 361, 373, 388, 389, 390, 390, 392, 393, 403, 404, 406, 407, 420, 420, 425, 440, 441, 448, 467, 468, 484, 487, 491, 499, 505, 506, 506, 522, 526, 528, 536, 554, 566, 568, 569, 576, 585, 589, 606, 613, 631, 631, 646, 652, 655, 655, 660, 666, 680, 688, 718, 722, 723, 726, 729, 730, 730, 736, 741, 741, 741, 757, 765, 766, 768, 768, 775, 794, 798, 799, 799, 800, 801, 812, 875, 877, 932, 934, 945, 947, 1048, 1053, 1064, 1065, 1069, 1069, 1087, 1089], "frequencies_at_zone_boundary_cm-1": {"q = (1/2, 0, 0)": [47, 47, 54, 54, 91, 91, 128, 128, 144, 144, 164, 164, 189, 189, 190, 190, 207, 207, 216, 216, 231, 231, 251, 251, 289, 289, 305, 305, 317, 317, 326, 326, 340, 340, 354, 354, 358, 358, 368, 368, 388, 388, 391, 391, 393, 393, 404, 404, 406, 406, 420, 420, 436, 436, 440, 440, 468, 468, 487, 487, 492, 492, 506, 506, 517, 517, 527, 527, 543, 543, 569, 569, 572, 572, 587, 587, 610, 610, 631, 631, 649, 649, 655, 655, 663, 663, 684, 684, 722, 722, 724, 724, 730, 730, 731, 731, 741, 741, 752, 752, 765, 765, 768, 768, 781, 781, 799, 799, 800, 800, 808, 808, 876, 876, 932, 932, 946, 946, 1052, 1052, 1065, 1065, 1069, 1069, 1089, 1089], "q = (0, 0, 1/2)": [114, 128, 143, 161, 164, 167, 169, 174, 177, 180, 184, 184, 189, 202, 211, 213, 216, 221, 225, 241, 244, 244, 246, 254, 261, 263, 274, 281, 299, 302, 305, 318, 333, 337, 341, 358, 364, 364, 370, 370, 371, 375, 377, 383, 384, 388, 388, 394, 405, 414, 420, 427, 438, 442, 446, 446, 470, 471, 478, 482, 495, 509, 509, 512, 513, 528, 537, 539, 544, 551, 553, 558, 562, 565, 565, 568, 606, 606, 618, 620, 635, 636, 648, 655, 670, 674, 687, 688, 700, 715, 722, 725, 729, 729, 730, 733, 742, 742, 746, 751, 767, 767, 768, 769, 773, 790, 798, 800, 800, 802, 802, 811, 875, 875, 936, 941, 943, 948, 1049, 1050, 1065, 1065, 1068, 1070, 1087, 1088], "q = (1/2, 0, 1/2)": [121, 121, 153, 153, 162, 162, 171, 171, 178, 178, 185, 185, 195, 195, 214, 214, 222, 222, 231, 231, 244, 244, 248, 248, 262, 262, 276, 276, 304, 304, 309, 309, 334, 334, 350, 350, 364, 364, 369, 369, 376, 376, 380, 380, 384, 384, 392, 392, 408, 408, 424, 424, 441, 441, 446, 446, 470, 470, 479, 479, 502, 502, 509, 509, 522, 522, 538, 538, 547, 547, 554, 554, 565, 565, 565, 565, 605, 605, 619, 619, 635, 635, 651, 651, 673, 673, 686, 686, 708, 708, 723, 723, 729, 729, 731, 731, 742, 742, 749, 749, 767, 767, 768, 768, 779, 779, 800, 800, 802, 802, 806, 806, 875, 875, 938, 938, 946, 946, 1049, 1049, 1065, 1065, 1069, 1069, 1087, 1087], "q = (0, 1/2, 1/2)": [172, 173, 176, 176, 182, 190, 191, 192, 196, 198, 204, 212, 215, 220, 223, 225, 239, 240, 264, 264, 275, 275, 277, 283, 290, 291, 292, 303, 308, 318, 368, 374, 381, 384, 387, 389, 396, 396, 397, 397, 423, 427, 428, 428, 429, 433, 435, 435, 437, 441, 478, 479, 491, 494, 509, 511, 513, 517, 535, 536, 537, 543, 561, 564, 589, 590, 598, 599, 612, 613, 621, 622, 626, 627, 642, 644, 657, 659, 660, 660, 661, 665, 676, 677, 697, 700, 710, 711, 711, 712, 712, 715, 723, 725, 728, 730, 732, 739, 740, 744, 766, 768, 769, 772, 779, 780, 787, 787, 819, 824, 834, 844, 855, 862, 934, 936, 959, 960, 1048, 1049, 1061, 1064, 1065, 1068, 1086, 1087], "q = (1/2, 1/2, 1/2)": [173, 173, 176, 176, 184, 184, 195, 195, 195, 195, 207, 207, 219, 219, 224, 224, 240, 240, 264, 264, 275, 275, 279, 279, 292, 292, 296, 296, 314, 314, 370, 370, 385, 385, 387, 387, 396, 396, 397, 397, 425, 425, 428, 428, 431, 431, 436, 436, 439, 439, 478, 478, 492, 492, 510, 510, 515, 515, 536, 536, 540, 540, 563, 563, 589, 589, 598, 598, 612, 612, 621, 621, 627, 627, 643, 643, 658, 658, 660, 660, 663, 663, 676, 676, 699, 699, 710, 710, 711, 711, 714, 714, 724, 724, 729, 729, 734, 734, 743, 743, 766, 766, 771, 771, 779, 779, 787, 787, 821, 821, 839, 839, 859, 859, 935, 935, 960, 960, 1048, 1048, 1062, 1062, 1067, 1067, 1086, 1086], "q = (0, 1/2, 0)": [184, 186, 190, 195, 205, 206, 208, 209, 209, 209, 212, 216, 228, 229, 232, 250, 250, 252, 252, 252, 256, 264, 274, 275, 276, 277, 290, 292, 302, 303, 366, 368, 381, 381, 388, 389, 399, 403, 415, 418, 422, 424, 430, 433, 438, 439, 439, 440, 447, 451, 493, 497, 504, 505, 507, 509, 514, 522, 530, 530, 553, 553, 576, 576, 580, 581, 600, 602, 603, 603, 613, 613, 622, 628, 631, 635, 638, 644, 652, 655, 662, 669, 671, 672, 700, 700, 701, 702, 706, 711, 718, 728, 728, 728, 729, 729, 734, 735, 735, 741, 761, 761, 767, 769, 772, 774, 775, 778, 816, 828, 833, 845, 847, 847, 922, 928, 965, 969, 1045, 1047, 1062, 1065, 1067, 1070, 1084, 1084], "q = (1/2, 1/2, 0)": [185, 185, 193, 193, 205, 205, 208, 208, 210, 210, 211, 211, 231, 231, 240, 240, 251, 251, 252, 252, 261, 261, 274, 274, 276, 276, 291, 291, 302, 302, 367, 367, 381, 381, 388, 388, 401, 401, 418, 418, 421, 421, 431, 431, 439, 439, 440, 440, 449, 449, 495, 495, 505, 505, 508, 508, 517, 517, 530, 530, 553, 553, 576, 576, 581, 581, 601, 601, 603, 603, 613, 613, 629, 629, 629, 629, 638, 638, 658, 658, 664, 664, 671, 671, 700, 700, 703, 703, 707, 707, 722, 722, 729, 729, 730, 730, 733, 733, 739, 739, 761, 761, 768, 768, 773, 773, 777, 777, 820, 820, 841, 841, 847, 847, 925, 925, 967, 967, 1046, 1046, 1063, 1063, 1069, 1069, 1084, 1084]}, "dispersion_cm-1": {"(ζ, 0, 0)": {"ζ = 0": [0, 0, 0, 79, 101, 106, 106, 141, 159, 162, 166, 174, 176, 180, 182, 194, 196, "…", 1065, 1069, 1069, 1087, 1089], "ζ = 1/4*": [24, 27, 46, 68, 80, 115, 126, 132, 139, 159, 163, 166, 184, 185, 193, "…", 1065, 1069, 1069, 1088, 1089], "ζ = 1/2": [47, 47, 54, 54, 91, 91, 128, 128, 144, 144, 164, 164, 189, 189, 190, 190, 207, 207, 216, 216, 231, 231, 251, 251, 289, 289, 305, 305, 317, 317, "…", 946, 946, 1052, 1052, 1065, 1065, 1069, 1069, 1089, 1089]}, "(0, ζ, 0)": {"ζ = 0": [0, 0, 0, 79, 101, 106, 106, 141, 159, 162, 166, 174, 176, 180, 182, 194, 196, "…", 1065, 1069, 1069, 1087, 1089], "ζ = 1/4*": [151, 156, 167, 172, 174, 177, 178, 178, 183, 191, 191, 193, 201, 204, 210, "…", 1065, 1067, 1069, 1088, 1089], "ζ = 1/2": [184, 186, 190, 195, 205, 206, 208, 209, 209, 209, 212, 216, 228, 229, 232, "…", 1065, 1067, 1070, 1084, 1084]}, "(0, 0, ζ)": {"ζ = 0": [0, 0, 0, 79, 101, 106, 106, 141, 159, 162, 166, 174, 176, 180, 182, 194, 196, "…", 1065, 1069, 1069, 1087, 1089], "ζ = 1/4*": [80, 97, 130, 131, 131, 138, 138, 142, 149, 174, 177, 183, 190, 193, 199, "…", 1066, 1068, 1069, 1088, 1088], "ζ = 1/2": [114, 128, 143, 161, 164, 167, 169, 174, 177, 180, 184, 184, 189, 202, 211, "…", 1065, 1068, 1070, 1087, 1088]}}, "density_of_states": {"bin_width_cm-1": 100, "percent_of_modes": [0, 8, 13, 11, 13, 13, 12, 16, 5, 3, 6]}, "mean_frequency_cm-1": 545, "mean_frequency_by_element_cm-1": {"Co": 248, "B": 637}, "debye_temperature_of_the_mean_frequency_K": 1045, "widest_gap_cm-1": 76, "branch_groups": [{"branches": 114, "range_cm-1": [0, 877], "kinetic_energy_percent": {"B": 74, "Co": 26}}, {"branches": 4, "range_cm-1": [922, 969], "kinetic_energy_percent": {"B": 100}}, {"branches": 2, "range_cm-1": [1045, 1053], "kinetic_energy_percent": {"B": 100}}, {"branches": 4, "range_cm-1": [1061, 1070], "kinetic_energy_percent": {"B": 100}}, {"branches": 2, "range_cm-1": [1084, 1090], "kinetic_energy_percent": {"B": 100}}], "zero_point_energy_meV_per_atom": 101.3, "vibrational_free_energy_meV_per_atom": {"50 K": 101, "100 K": 101, "200 K": 97, "298 K": 89, "600 K": 34, "1000 K": -89}, "vibrational_entropy_J_per_K_mol_atoms": {"50 K": 0.2, "100 K": 1.4, "200 K": 5.8, "298 K": 10.7, "600 K": 23.5, "1000 K": 35.0}, "isochoric_heat_capacity_J_per_K_mol_atoms": {"50 K": 0.6, "100 K": 3.4, "200 K": 9.8, "298 K": 14.7, "600 K": 21.3, "1000 K": 23.5}, "isochoric_specific_heat_at_298_K_J_per_g_K": 0.661, "mean_on_site_force_constant_N_per_m": {"Co": 245, "B": 287}, "rms_displacement_along_one_axis_at_298_K_Å": {"Co": 0.055, "B": 0.062}, "rms_displacement_along_one_axis_at_0_K_Å": {"Co": 0.036, "B": 0.053}, "rms_displacement_by_axis_at_298_K_Å": {"Co": {"a": 0.055, "b": 0.058, "c": 0.052}, "B": {"a": 0.062, "b": 0.061, "c": 0.063}}}, "structure": {"cell": {"a": 18.946, "b": 2.92, "c": 5.426}, "sites": [["Co", "2a", 0, 0, 0], ["Co", "4i", 0.1539, 0, 0.4285], ["Co", "4j", 0.1834, 0.5, 0.0488], ["B", "2e", 0.25, 0, 0.2142], ["B", "2f", 0.25, 0.5, 0.3905], ["B", "4i", 0.0686, 0, 0.6945], ["B", "4i", 0.105, 0, 0.0168], ["B", "4i", 0.1619, 0, 0.7889], ["B", "4j", 0.009, 0.5, 0.7073], ["B", "4j", 0.0713, 0.5, 0.4933], ["B", "4j", 0.077, 0.5, 0.1778], ["B", "4j", 0.2026, 0.5, 0.668]], "relaxed_in": "r²SCAN", "starting_structure": "a calculated one from the Materials Project"}, "ground_state": {"method": "r²SCAN", "program": "dft", "energy_above_hull_meV_per_atom": 30, "magnetic_order": "none"}, "notes_on_the_results": {"notes": ["The zone's boundary is listed only where a wave doubles the cell. The softest mode there has 64% of its kinetic energy on Co and 36% on B, and moves the atoms mostly along c."]}, "run_times": {"this_property": ["r²SCAN single point, 264 runs: from 31 s (42 atoms, 192 k-points) to 8.4 min (168 atoms, 48 k-points) on 16 vCPUs, summing to 14 h.", "phonopy, phonon spectrum and thermal properties from given force constants (42 atoms): 4 s on 4 vCPUs (AMD EPYC).", "phonopy, phonon density of states from given force constants (42 atoms): 3 s on 4 vCPUs (AMD EPYC).", "phonopy, phonon dispersion from given force constants (42 atoms): 2 s on 4 vCPUs (AMD EPYC).", "Together these used 227 vCPU-hours."]}}